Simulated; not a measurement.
{"formula": "Ca2ZnRhO5", "space_group": "Cmc2_1", "property": "magnetocrystalline anisotropy and orbital moments", "method": {"name": "r²SCAN with spin–orbit coupling, by second variation with a local stand-in for r²SCAN's exchange–correlation kernel in the spins' response", "program": "dft", "known_error": "On 20 ferromagnetic metals in our tests, given their measured structures and orders, it had the measured easy direction for 15 and the anisotropy constant within a factor of two for 10, but another order can reverse its sign."}, "notes": ["These values belong to the calculated collinear order, which may well not be the real one, and another order would have others.", "The finest k-mesh has 1,536 points, with 119 empty bands and a smearing of 0.1 eV.", "An element's sites are numbered as they come in the structure.", "The remaining notes are on the crystal's structure and ground state.", "Without a U, r²SCAN can turn an insulating oxide or halide with moments into a metal.", "r²SCAN can give a metal moments that are too large, or that the real one lacks, and can choose the wrong order."], "caution": "The crystal's structure or ground state is in some doubt; see the notes after the results.", "structure": {"cell": {"a": 3.194, "b": 13.784, "c": 9.401}, "sites": [["Ca", "4a", 0, 0.1175, 0], ["Ca", "4a", 0, 0.1236, 0.4198], ["Zn", "4a", 0, 0.4846, 0.2296], ["Rh", "4a", 0, 0.221, 0.7002], ["O", "4a", 0, 0.0785, 0.6716], ["O", "4a", 0, 0.2791, 0.0651], ["O", "4a", 0, 0.2873, 0.3323], ["O", "4a", 0, 0.369, 0.7024], ["O", "4a", 0, 0.4974, 0.4354]], "relaxed_in": "r²SCAN", "starting_structure": "a calculated one from the Alexandria database"}, "values": {"anisotropy_constant_MJ_per_m3": null}, "ground_state": {"method": "r²SCAN", "program": "dft", "energy_above_hull_meV_per_atom": 47, "magnetic_order": "ferromagnetic", "kind_of_order_is_decided_in_this_method": false}, "notes_on_the_results": {"notes": ["None of the figures below is given as a value, since it is an oxide or a halide that comes out as a metal, which is often false and then spoils the anisotropy.", "Spin–orbit coupling is added to the collinear state by second variation. In r²SCAN the spin moments within atomic spheres are Rh 0.47, O1 0.06, O2 0.06, O3 0.14, O4 0.07, O5 0.06 μB. The net spin moment gives μ₀M = 0.11 T.", "The easiest direction comes out as b. Spins along a cost 3.13 meV per magnetic atom more, and along c, the hardest, 3.38. The barrier between the first two is K = 4.85 MJ/m³, to within about 0.29 from the k-points and their smearing.", "Orbital moments within atomic spheres, in second variation, with the spins along b and then along a, and positive where parallel to the atom's spin: Rh 0.122 and 0.060; O1 0.010 and 0.002; O2 0.001 and 0.007; O3 0.001 and 0.014; O4 0.017 and 0.001 μB.", "The remaining notes are on the crystal's structure and ground state.", "The magnetic order is undecided, since the lowest states are too close to rank with confidence.", "The ground state leaves out spin–orbit coupling, which is strong on Rh, and can change or remove the moments, and with them the order and any gap."]}, "run_times": {"this_property": ["r²SCAN single point with force-theorem magnetic anisotropy, 2 runs (18 atoms, 192 k-points, spin-polarised): 92 s and 4.8 min (1,536-point k-mesh for the non-self-consistent bands) on 16 vCPUs (AMD EPYC).", "pymatgen, Ewald sums of magnetic dipoles: 1 s on 4 vCPUs (AMD EPYC).", "Together these used 1.7 vCPU-hours."]}}